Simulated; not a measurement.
{"material": "amorphous SiO₂/largely crystalline HfO₂ with an oxide layer of 75% Al and 25% V", "family": "dipole layers between amorphous silica and largely crystalline hafnia", "design": {"dopant": "V", "codopant": "Al", "share": 75}, "added_cations_1e14_per_cm2": {"Al": 5.44, "V": 1.81}, "method": "Learned potentials made this structure. NEP89 quenched the two films, and PET-MAD relaxed them, and then, with every mass set to 25 u, melted the middle of the stack at 5000 K, held it at 3200 K for 4.5 ps, cooled it to 1400 K in 9 ps and then to 100 K, and relaxed it. r²SCAN at 500 eV (PAW, Γ point, dipole correction) then relaxed it for up to 12 steps, towards 0.12 eV/Å. Atoms tagged 0 stayed where the potentials put them, and those tagged 2 moved as one body. The undoped stacks' and crystalline oxides' values were calculated beforehand in the DFT code, with the same PAW files. A threshold shift is the vacuum step of a blank, which is the same stack with a layer of HfO₂, less this stack's.", "check_against_measurements": "This method missed its check: for six elements, differences between mean shifts were 0.32 V off, where 0.25 was allowed and predicting no change gives 0.44. That supports a large change's direction, and not its size. The other quantities are unchecked. Measured with Al alone, in other stacks: +40 mV for each 10¹⁴/cm² (Suarez-Segovia et al., IEEE Electron Device Letters), and +0.12 V for 0.56 nm of its oxide (Zheng et al., IEEE Transactions on Electron Devices, 2022). No measured shift was compared for V.", "limits": "There is no silicon channel, gate metal or fixed charge, and the layer was put at the interface by hand. The potentials have no explicit long-range electrostatics. PET-MAD's energies favour large dipoles more than r²SCAN's do, so it probably exaggerates differences between layers. The slab's free faces can set its gap. The melt's height is fixed by an assumed volume for each oxide, which the added thickness mostly repeats.", "note": "This is one small glass. Its step scatters from glass to glass by 0.6 to 1.2 V, depending on the layer, so only the mean of many is a prediction. A state's shares are as the DFT code divides it among the atoms, and another division would give other shares.", "zero_of_the_shifts": "The blank only adds HfO₂ to HfO₂, which should shift nothing, yet its vacuum step lies 0.26 ± 0.05 V from that of the stack with no layer, for an unknown cause. So the zero of these shifts is unsure by about that much, and those from the blank were mostly more negative than the measured ones.", "threshold_shift_of_all_cells_V": {"mean": 0.284, "standard_error": 0.077, "cells": 127, "mean_from_the_stack_with_no_layer": 0.555}, "left_out_of_the_mean_because": "the gap was under 0.2 eV", "r2SCAN": {"vacuum_step_hafnia_less_silica_eV": -3.237, "slab_gap_eV": 0.014, "highest_filled_state_shares": {"O": 0.96, "Si": 0.04, "Hf": 0.0, "Al": 0.0, "V": 0.0}, "lowest_empty_state_shares": {"O": 0.23, "Si": 0.0, "Hf": 0.03, "Al": 0.01, "V": 0.74}, "threshold_shift_V": 1.611, "largest_force_left_eV_per_angstrom": 0.105, "dopants": {"Al": {"effective_coordination_number": 3.87, "oxygen_bond_angstrom": 1.765, "share_of_its_oxygens_on_Si": 0.33, "share_of_its_oxygens_on_Hf": 0.5}, "V": {"effective_coordination_number": 3.93, "oxygen_bond_angstrom": 1.732, "share_of_its_oxygens_on_Si": 0.0, "share_of_its_oxygens_on_Hf": 0.57}}, "Si_O_Si_bridges": 42, "oxygens_on_one_Si": 12, "O_O_bonds": 0}, "structure_from_the_learned_potentials": {"cell_angstrom": [10.5, 10.5, 29.0], "elements": "O O O Si O Si Si Si O O O O O O Si O Si Si O O O O O O Si O Si O O Si Si Si O Si O O O Si Si O O O O O O O O Si O O O Si O Si O O O O O O Si O Si O Si O Si O Si O Si O O O O O O O Hf O O O O O O Hf Hf Hf O Hf O Hf O O Hf O O O O O O O O O O Hf O O Hf O O O O Hf O Hf Hf O O O O Hf O Hf O O Hf O O O Hf Hf O O Hf Hf Hf Hf O Hf Hf O O Hf O Al O Al V O O O V O O O O Al O O Al O O Al O Al", "tags": "1010001111111110011110001100010101011111001110111010111000000010011100001121121121221222111112221212112112221122111122222121122111112122222122211111111111111111111111", "positions_angstrom": [[5.664, 7.757, 11.481], [4.009, 0.845, 5.801], [2.009, 9.991, 11.975], [4.506, 9.771, 5.916], [3.148, 3.468, 6.268], [2.521, 4.906, 6.865], [3.067, 4.956, 9.808], [9.068, 2.242, 9.745], [6.655, 1.428, 13.336], [9.334, 5.212, 10.966], [4.643, 2.575, 15.466], [1.052, 9.649, 18.25], [1.504, 5.102, 10.24], [1.44, 7.64, 12.731], [6.255, 2.68, 12.3], [4.399, 2.02, 8.161], [7.486, 9.611, 6.107], [4.351, 2.13, 9.832], [3.164, 1.539, 13.126], [3.413, 0.945, 10.424], [7.331, 9.68, 11.954], [7.993, 0.663, 5.966], [10.472, 0.589, 6.35], [8.596, 8.468, 5.693], [5.843, 9.359, 11.4], [6.705, 5.569, 10.465], [9.773, 7.464, 6.249], [3.448, 8.718, 5.205], [9.188, 4.302, 8.378], [3.31, 0.431, 11.958], [3.411, 1.947, 6.864], [7.861, 4.528, 10.876], [0.634, 7.739, 5.359], [0.942, 8.806, 11.741], [2.069, 1.305, 7.522], [4.658, 10.037, 12.265], [0.594, 4.183, 12.537], [8.74, 9.91, 11.19], [0.241, 4.361, 10.972], [7.798, 3.227, 9.925], [2.666, 6.396, 6.157], [0.243, 10.16, 8.746], [8.827, 8.883, 9.914], [3.569, 3.488, 10.209], [2.84, 4.358, 14.277], [9.349, 5.873, 6.176], [5.78, 9.834, 9.845], [6.999, 0.58, 14.666], [0.822, 8.166, 10.251], [8.902, 1.745, 8.244], [5.674, 2.094, 10.849], [9.834, 4.478, 6.89], [4.049, 6.032, 10.508], [7.466, 6.092, 15.503], [10.458, 2.898, 10.308], [1.863, 9.152, 7.045], [10.144, 7.732, 7.826], [6.03, 9.548, 5.334], [9.42, 3.087, 6.084], [0.948, 4.583, 7.039], [9.185, 1.55, 6.644], [3.348, 5.159, 8.222], [5.528, 6.656, 10.3], [7.209, 9.273, 7.67], [2.166, 7.961, 5.93], [6.676, 4.708, 15.55], [10.24, 8.665, 9.138], [7.514, 3.726, 12.271], [1.078, 0.036, 7.406], [4.611, 9.432, 7.514], [5.838, 8.989, 8.468], [5.655, 7.423, 8.857], [4.171, 2.565, 17.966], [9.351, 8.733, 17.177], [1.633, 4.328, 23.743], [5.527, 7.734, 20.109], [7.414, 1.585, 15.863], [4.072, 0.818, 23.793], [1.22, 6.028, 19.569], [0.27, 7.791, 20.086], [1.668, 2.581, 21.786], [3.336, 7.511, 15.137], [1.632, 0.828, 23.739], [6.885, 7.822, 23.744], [0.037, 0.86, 20.1], [5.51, 4.322, 22.27], [0.262, 4.324, 22.267], [8.178, 6.071, 23.367], [2.913, 4.563, 19.706], [7.384, 3.471, 19.841], [8.134, 6.358, 17.047], [4.385, 5.971, 19.674], [8.912, 6.214, 14.789], [4.075, 4.32, 23.794], [5.51, 0.82, 22.271], [9.323, 0.823, 23.795], [8.168, 9.956, 14.685], [1.67, 9.572, 21.785], [6.756, 3.016, 18.039], [9.326, 4.322, 23.793], [5.524, 10.276, 15.233], [2.89, 0.801, 19.693], [9.641, 2.575, 21.977], [1.068, 2.501, 18.07], [0.379, 8.572, 15.218], [8.176, 9.57, 23.369], [9.646, 9.576, 21.98], [4.393, 2.57, 21.98], [9.766, 9.45, 19.118], [8.148, 0.266, 18.743], [6.92, 6.073, 21.784], [9.644, 6.073, 21.974], [5.883, 0.464, 17.776], [5.337, 4.019, 16.804], [6.221, 8.377, 17.743], [10.045, 6.932, 16.313], [8.175, 2.572, 23.37], [4.395, 9.569, 21.977], [6.921, 9.567, 21.786], [6.885, 4.324, 23.74], [1.634, 7.821, 23.737], [4.285, 0.98, 16.676], [1.671, 6.069, 21.781], [2.67, 9.418, 19.129], [8.106, 8.403, 19.683], [4.395, 6.07, 21.977], [0.259, 0.826, 22.27], [2.874, 7.278, 19.312], [5.523, 0.939, 20.216], [8.159, 5.175, 19.636], [6.454, 9.746, 19.388], [3.749, 2.532, 19.878], [9.326, 7.821, 23.79], [0.311, 4.171, 20.138], [0.262, 7.822, 22.265], [5.513, 7.82, 22.27], [2.926, 6.07, 23.366], [2.925, 2.572, 23.368], [4.075, 7.82, 23.794], [7.314, 6.79, 18.825], [2.926, 9.569, 23.368], [6.918, 2.571, 21.787], [6.882, 0.821, 23.74], [5.13, 8.456, 16.068], [9.043, 2.614, 18.86], [3.856, 2.941, 13.863], [0.519, 6.039, 17.765], [7.382, 1.403, 17.56], [0.866, 1.947, 16.358], [3.766, 5.211, 16.781], [8.846, 0.944, 10.73], [6.378, 7.253, 15.189], [0.081, 2.516, 19.482], [10.124, 0.809, 16.232], [1.199, 6.066, 15.044], [0.55, 3.28, 15.359], [9.99, 9.461, 12.151], [9.579, 9.727, 15.664], [5.71, 5.671, 18.25], [2.308, 1.186, 16.025], [1.062, 4.444, 14.106], [5.419, 4.082, 20.214], [5.096, 3.576, 12.921], [1.691, 7.762, 14.383], [3.721, 9.53, 17.387], [2.993, 5.744, 15.387]]}, "structure_after_r2SCAN": {"cell_angstrom": [10.5, 10.5, 29.0], "elements": "O O O Si O Si Si Si O O O O O O Si O Si Si O O O O O O Si O Si O O Si Si Si O Si O O O Si Si O O O O O O O O Si O O O Si O Si O O O O O O Si O Si O Si O Si O Si O Si O O O O O O O Hf O O O O O O Hf Hf Hf O Hf O Hf O O Hf O O O O O O O O O O Hf O O Hf O O O O Hf O Hf Hf O O O O Hf O Hf O O Hf O O O Hf Hf O O Hf Hf Hf Hf O Hf Hf O O Hf O Al O Al V O O O V O O O O Al O O Al O O Al O Al", "tags": "1010001111111110011110001100010101011111001110111010111000000010011100001121121121221222111112221212112112221122111122222121122111112122222122211111111111111111111111", "positions_angstrom": [[5.571, 7.77, 11.472], [4.009, 0.845, 5.801], [1.99, 9.872, 11.96], [4.506, 9.771, 5.916], [3.148, 3.468, 6.268], [2.521, 4.906, 6.865], [2.977, 4.969, 9.789], [8.984, 2.246, 9.742], [6.355, 1.488, 13.381], [9.192, 5.195, 10.945], [4.206, 2.57, 15.444], [0.473, 9.533, 18.25], [1.399, 5.112, 10.182], [1.14, 7.606, 12.772], [6.019, 2.738, 12.323], [4.399, 2.02, 8.161], [7.486, 9.611, 6.107], [4.242, 2.138, 9.813], [2.984, 1.525, 13.061], [3.307, 0.935, 10.386], [7.263, 9.684, 11.948], [7.993, 0.663, 5.966], [10.472, 0.589, 6.35], [8.596, 8.468, 5.693], [5.78, 9.369, 11.387], [6.565, 5.546, 10.46], [9.773, 7.464, 6.249], [3.448, 8.718, 5.205], [9.188, 4.302, 8.378], [3.216, 0.406, 11.913], [3.411, 1.947, 6.864], [7.717, 4.509, 10.871], [0.634, 7.739, 5.359], [0.827, 8.79, 11.734], [2.069, 1.305, 7.522], [4.598, 10.073, 12.239], [0.467, 4.2, 12.471], [8.656, 9.932, 11.162], [0.125, 4.378, 10.906], [7.708, 3.223, 9.906], [2.666, 6.396, 6.157], [0.243, 10.16, 8.746], [8.775, 8.909, 9.891], [3.433, 3.484, 10.188], [2.501, 4.353, 14.329], [9.349, 5.873, 6.176], [5.75, 9.847, 9.836], [6.573, 0.61, 14.711], [0.737, 8.141, 10.254], [8.902, 1.745, 8.244], [5.533, 2.138, 10.86], [9.834, 4.478, 6.89], [3.937, 6.062, 10.502], [6.918, 6.053, 15.449], [10.371, 2.89, 10.305], [1.863, 9.152, 7.045], [10.144, 7.732, 7.826], [6.03, 9.548, 5.334], [9.42, 3.087, 6.084], [0.948, 4.583, 7.039], [9.185, 1.55, 6.644], [3.348, 5.159, 8.222], [5.428, 6.669, 10.29], [7.209, 9.273, 7.67], [2.166, 7.961, 5.93], [6.078, 4.703, 15.538], [10.195, 8.68, 9.125], [7.307, 3.741, 12.271], [1.078, 0.036, 7.406], [4.611, 9.432, 7.514], [5.838, 8.989, 8.468], [5.655, 7.423, 8.857], [3.561, 2.538, 17.912], [8.793, 8.656, 17.167], [0.928, 4.278, 23.722], [4.834, 7.708, 20.081], [6.97, 1.582, 15.941], [3.366, 0.768, 23.772], [0.574, 5.958, 19.542], [-0.431, 7.684, 20.079], [0.963, 2.531, 21.766], [2.851, 7.499, 15.208], [0.926, 0.778, 23.719], [6.179, 7.772, 23.723], [-0.623, 0.791, 20.081], [4.804, 4.272, 22.249], [-0.444, 4.274, 22.247], [7.472, 6.021, 23.347], [2.269, 4.518, 19.705], [6.779, 3.468, 19.848], [7.567, 6.324, 17.001], [3.742, 5.935, 19.597], [8.372, 6.143, 14.751], [3.369, 4.27, 23.773], [4.804, 0.77, 22.25], [8.617, 0.773, 23.775], [7.674, 9.924, 14.734], [0.965, 9.522, 21.765], [6.108, 3.012, 18.072], [8.62, 4.272, 23.772], [5.07, 10.318, 15.209], [2.248, 0.745, 19.644], [8.935, 2.525, 21.957], [0.438, 2.482, 18.04], [-0.126, 8.509, 15.238], [7.47, 9.52, 23.348], [8.94, 9.526, 21.959], [3.687, 2.52, 21.959], [9.17, 9.37, 19.114], [7.563, 0.169, 18.748], [6.214, 6.023, 21.763], [8.938, 6.023, 21.953], [5.342, 0.479, 17.773], [4.773, 4.006, 16.824], [5.634, 8.35, 17.71], [9.499, 6.86, 16.262], [7.469, 2.522, 23.35], [3.689, 9.519, 21.957], [6.215, 9.517, 21.766], [6.179, 4.274, 23.719], [0.928, 7.771, 23.716], [3.781, 0.98, 16.608], [0.965, 6.019, 21.76], [2.146, 9.365, 19.007], [7.466, 8.356, 19.684], [3.689, 6.02, 21.956], [-0.447, 0.776, 22.249], [2.211, 7.233, 19.275], [4.839, 0.898, 20.196], [7.559, 5.158, 19.618], [5.845, 9.706, 19.342], [3.14, 2.458, 19.811], [8.62, 7.771, 23.769], [-0.39, 4.132, 20.118], [-0.444, 7.772, 22.244], [4.807, 7.77, 22.25], [2.22, 6.02, 23.345], [2.219, 2.522, 23.348], [3.369, 7.77, 23.773], [6.736, 6.759, 18.76], [2.22, 9.519, 23.347], [6.212, 2.521, 21.766], [6.176, 0.771, 23.719], [4.638, 8.481, 15.988], [8.338, 2.516, 18.814], [3.557, 2.981, 13.796], [-0.099, 5.952, 17.733], [6.882, 1.432, 17.638], [0.352, 1.935, 16.332], [3.181, 5.198, 16.904], [8.729, 0.966, 10.727], [5.867, 7.25, 15.142], [-0.57, 2.456, 19.464], [9.649, 0.76, 16.222], [0.741, 6.017, 15.047], [0.081, 3.246, 15.283], [9.918, 9.536, 12.126], [9.086, 9.676, 15.688], [5.154, 5.635, 18.258], [1.805, 1.167, 16.009], [0.721, 4.401, 14.089], [4.773, 4.045, 20.197], [4.84, 3.637, 12.92], [1.212, 7.725, 14.429], [3.184, 9.527, 17.297], [2.529, 5.736, 15.445]]}, "run_times": ["melt and quench of 2 cells with the learned potential PET-MAD, 64 runs (166 atoms): 2,394 to 5,449 s each on 4 vCPUs (AMD EPYC, Intel Xeon).", "r²SCAN relaxation, 128 runs (166 atoms): 111 to 646 s each on 16 vCPUs (AMD EPYC, Intel Xeon).", "HSE06 single point, 4 runs (166 atoms): 408 to 1,117 s each on 16 vCPUs (AMD EPYC, Intel Xeon)."]}